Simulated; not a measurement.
{"material": "amorphous SiO₂/largely crystalline HfO₂ with an oxide layer of 75% Nb and 25% Ga", "family": "dipole layers between amorphous silica and largely crystalline hafnia", "design": {"dopant": "Ga", "codopant": "Nb", "share": 75}, "added_cations_1e14_per_cm2": {"Ga": 1.81, "Nb": 5.44}, "method": "Learned potentials made this structure. NEP89 quenched the two films, and PET-MAD relaxed them, and then, with every mass set to 25 u, melted the middle of the stack at 5000 K, held it at 3200 K for 4.5 ps, cooled it to 1400 K in 9 ps and then to 100 K, and relaxed it. r²SCAN at 500 eV (PAW, Γ point, dipole correction) then relaxed it for up to 12 steps, towards 0.12 eV/Å. Atoms tagged 0 stayed where the potentials put them, and those tagged 2 moved as one body. The undoped stacks' and crystalline oxides' values were calculated beforehand in the DFT code, with the same PAW files. A threshold shift is the vacuum step of a blank, which is the same stack with a layer of HfO₂, less this stack's.", "check_against_measurements": "This method missed its check: for six elements, differences between mean shifts were 0.32 V off, where 0.25 was allowed and predicting no change gives 0.44. That supports a large change's direction, and not its size. The other quantities are unchecked. No measured shift was compared for Ga. No measured shift was compared for Nb.", "limits": "There is no silicon channel, gate metal or fixed charge, and the layer was put at the interface by hand. The potentials have no explicit long-range electrostatics. PET-MAD's energies favour large dipoles more than r²SCAN's do, so it probably exaggerates differences between layers. The slab's free faces can set its gap. The melt's height is fixed by an assumed volume for each oxide, which the added thickness mostly repeats.", "note": "This is one small glass. Its step scatters from glass to glass by 0.6 to 1.2 V, depending on the layer, so only the mean of many is a prediction. A state's shares are as the DFT code divides it among the atoms, and another division would give other shares.", "zero_of_the_shifts": "The blank only adds HfO₂ to HfO₂, which should shift nothing, yet its vacuum step lies 0.26 ± 0.05 V from that of the stack with no layer, for an unknown cause. So the zero of these shifts is unsure by about that much, and those from the blank were mostly more negative than the measured ones. This layer's mean shift is negative from the blank and positive from the stack with no layer, so the calculation doesn't show which way it moves a threshold.", "threshold_shift_of_all_cells_V": {"mean": -0.053, "standard_error": 0.064, "cells": 125, "mean_from_the_stack_with_no_layer": 0.201}, "r2SCAN": {"vacuum_step_hafnia_less_silica_eV": -1.581, "slab_gap_eV": 3.452, "highest_filled_state_shares": {"O": 0.95, "Si": 0.0, "Hf": 0.03, "Nb": 0.01, "Ga": 0.01}, "lowest_empty_state_shares": {"O": 0.3, "Si": 0.0, "Hf": 0.02, "Nb": 0.67, "Ga": 0.01}, "threshold_shift_V": 0.665, "largest_force_left_eV_per_angstrom": 0.75, "dopants": {"Ga": {"effective_coordination_number": 3.92, "oxygen_bond_angstrom": 1.839, "share_of_its_oxygens_on_Si": 0.25, "share_of_its_oxygens_on_Hf": 0.12}, "Nb": {"effective_coordination_number": 5.06, "oxygen_bond_angstrom": 1.946, "share_of_its_oxygens_on_Si": 0.14, "share_of_its_oxygens_on_Hf": 0.64}}, "Si_O_Si_bridges": 45, "oxygens_on_one_Si": 6, "O_O_bonds": 0}, "structure_from_the_learned_potentials": {"cell_angstrom": [10.5, 10.5, 30.0], "elements": "O O O O O O O O O O Si O O Si O Si O Si Si Si O O Si O Si Si O O O O O O O O O Si Si Si Si O O O O Si Si Si Si O O O O O O Si O Si Si Si O Si Si O O O Si O O O O O O O O O Hf O O Hf O O O O Hf Hf O Hf Hf O O O O O O O Hf Hf Hf O O O Hf O O O O Hf O O O O O Hf Hf O O O O Hf O O O Hf Hf O O Hf Hf O O O Hf O Hf O O Hf Hf O Hf O Hf O O O O O O O O O O O O O Nb Nb O O Nb Nb O O O Nb Ga O O Ga O Nb", "tags": "11111101011001100110110011000111111010000000110010101101010001010100000021221212222211112112111112211221111222121222221121212211222221111121221111111111111111111111111111", "positions_angstrom": [[4.305, 7.137, 13.032], [5.595, 7.924, 10.844], [9.232, 10.151, 10.821], [1.235, 0.476, 10.23], [10.061, 5.03, 11.135], [0.483, 3.865, 13.432], [4.453, 9.65, 6.95], [9.9, 0.773, 13.154], [8.537, 1.467, 6.502], [8.535, 7.075, 10.876], [4.09, 5.632, 12.445], [7.376, 3.233, 5.189], [0.946, 4.693, 7.191], [1.933, 4.059, 14.121], [5.683, 0.066, 10.71], [6.876, 3.673, 9.112], [5.668, 2.308, 6.714], [5.882, 0.386, 12.276], [1.396, 2.091, 10.464], [7.638, 4.477, 6.23], [7.565, 4.702, 10.157], [6.966, 2.124, 9.621], [7.037, 1.801, 5.974], [3.736, 7.984, 9.009], [3.297, 1.776, 12.729], [10.354, 10.284, 9.702], [4.227, 7.091, 6.603], [0.634, 2.072, 6.782], [2.06, 8.692, 7.084], [8.518, 8.996, 12.873], [2.746, 5.123, 13.162], [4.116, 5.832, 10.786], [7.416, 0.836, 12.482], [0.032, 2.542, 11.233], [8.475, 3.742, 12.689], [10.15, 5.696, 7.214], [8.359, 7.455, 12.448], [1.544, 3.213, 7.52], [5.978, 0.838, 9.361], [6.539, 0.26, 5.597], [0.088, 8.867, 8.916], [5.784, 6.479, 8.579], [7.687, 3.846, 7.728], [4.573, 2.698, 7.84], [5.558, 7.97, 12.47], [4.786, 6.996, 9.797], [0.469, 8.68, 7.334], [9.09, 5.178, 6.089], [0.976, 1.07, 15.274], [5.279, 3.87, 8.754], [5.578, 9.478, 13.024], [10.352, 9.984, 6.558], [2.727, 2.421, 11.331], [8.796, 10.499, 12.338], [9.738, 0.863, 8.689], [10.032, 3.774, 12.152], [5.798, 6.813, 6.972], [8.914, 5.651, 10.186], [4.536, 1.378, 8.795], [9.944, 0.983, 7.088], [3.575, 8.362, 7.42], [6.854, 7.073, 12.918], [6.461, 5.6, 6.143], [2.891, 2.752, 13.948], [6.073, 9.755, 6.813], [2.407, 1.645, 17.462], [9.519, 5.755, 8.707], [6.605, 8.215, 6.661], [3.15, 3.108, 7.179], [6.627, 10.364, 8.229], [1.504, 2.949, 9.107], [10.481, 7.232, 6.817], [4.686, 1.317, 22.994], [9.774, 5.901, 17.374], [1.184, 8.038, 24.384], [1.182, 9.292, 22.8], [0.891, 8.878, 13.712], [6.433, 5.453, 23.283], [6.885, 2.829, 14.832], [1.186, 6.566, 22.996], [6.432, 4.079, 24.754], [8.18, 9.294, 22.801], [9.934, 5.455, 23.284], [4.686, 2.786, 24.385], [4.706, 5.152, 19.265], [1.125, 3.804, 20.614], [3.065, 1.129, 19.257], [9.949, 5.152, 21.104], [8.183, 6.569, 22.993], [1.646, 3.996, 15.787], [3.024, 10.428, 21.124], [1.187, 4.041, 22.804], [8.893, 8.1, 18.786], [6.649, 7.829, 20.684], [10.006, 6.495, 19.535], [1.245, 9.066, 20.737], [4.641, 3.688, 20.672], [2.936, 1.639, 24.811], [2.933, 4.08, 24.762], [1.165, 7.693, 19.184], [8.138, 3.813, 20.694], [9.929, 1.64, 24.811], [2.936, 6.89, 24.811], [9.943, 7.892, 21.063], [6.457, 10.375, 21.079], [9.832, 9.167, 17.371], [6.393, 5.185, 21.132], [6.433, 9.33, 24.759], [8.184, 1.322, 22.985], [4.684, 6.569, 22.992], [4.722, 2.377, 19.108], [9.931, 0.204, 23.284], [2.931, 6.486, 19.456], [6.432, 6.888, 24.81], [9.934, 6.89, 24.81], [4.69, 9.293, 22.799], [4.681, 4.041, 22.802], [2.933, 0.204, 23.284], [2.875, 5.134, 21.102], [8.303, 2.447, 19.175], [1.183, 1.317, 23.0], [4.707, 9.116, 20.684], [4.685, 8.038, 24.383], [0.572, 2.654, 18.887], [2.934, 9.331, 24.752], [8.184, 2.788, 24.38], [6.434, 1.201, 19.238], [8.33, 10.495, 19.242], [8.184, 4.046, 22.798], [6.438, 1.637, 24.808], [8.183, 8.039, 24.385], [9.932, 4.082, 24.755], [6.436, 0.201, 23.283], [2.991, 6.351, 17.461], [2.62, 0.346, 12.91], [1.3, 5.864, 16.781], [8.29, 9.094, 20.681], [7.622, 5.437, 15.115], [1.184, 2.79, 24.388], [1.139, 0.047, 19.369], [2.935, 5.452, 23.288], [9.929, 9.331, 24.756], [9.919, 10.47, 21.17], [2.96, 7.942, 20.942], [7.018, 3.945, 17.333], [9.923, 2.601, 21.066], [5.361, 4.668, 12.915], [1.181, 5.197, 19.07], [4.915, 1.598, 12.711], [4.698, 10.374, 19.114], [1.034, 6.236, 14.842], [8.092, 5.433, 19.299], [9.388, 6.676, 13.4], [6.679, 6.719, 17.619], [0.744, 2.141, 16.683], [7.91, 5.461, 17.028], [10.085, 0.684, 17.494], [6.451, 2.673, 20.857], [10.417, 7.733, 14.676], [9.874, 1.272, 19.582], [4.704, 7.622, 19.236], [9.474, 3.009, 16.375], [2.784, 2.62, 20.658], [6.175, 6.385, 19.485], [7.758, 2.375, 16.529], [6.804, 1.109, 17.31], [9.01, 8.686, 15.686], [1.022, 0.2, 13.668], [0.753, 8.014, 16.573], [7.029, 4.248, 13.781]]}, "structure_after_r2SCAN": {"cell_angstrom": [10.5, 10.5, 30.0], "elements": "O O O O O O O O O O Si O O Si O Si O Si Si Si O O Si O Si Si O O O O O O O O O Si Si Si Si O O O O Si Si Si Si O O O O O O Si O Si Si Si O Si Si O O O Si O O O O O O O O O Hf O O Hf O O O O Hf Hf O Hf Hf O O O O O O O Hf Hf Hf O O O Hf O O O O Hf O O O O O Hf Hf O O O O Hf O O O Hf Hf O O Hf Hf O O O Hf O Hf O O Hf Hf O Hf O Hf O O O O O O O O O O O O O Nb Nb O O Nb Nb O O O Nb Ga O O Ga O Nb", "tags": "11111101011001100110110011000111111010000000110010101101010001010100000021221212222211112112111112211221111222121222221121212211222221111121221111111111111111111111111111", "positions_angstrom": [[4.438, 6.983, 13.083], [5.622, 7.872, 10.867], [9.399, 10.189, 10.892], [1.355, 0.447, 10.089], [10.086, 4.857, 11.099], [0.564, 3.861, 13.466], [4.453, 9.65, 6.95], [9.907, 0.716, 13.318], [8.537, 1.467, 6.502], [8.659, 6.996, 10.912], [4.247, 5.487, 12.465], [7.376, 3.233, 5.189], [0.946, 4.693, 7.191], [2.042, 3.945, 14.12], [5.71, 0.032, 10.699], [6.876, 3.673, 9.112], [5.668, 2.308, 6.714], [5.94, 0.263, 12.274], [1.532, 2.035, 10.427], [7.638, 4.477, 6.23], [7.575, 4.683, 10.166], [6.96, 2.124, 9.628], [7.037, 1.801, 5.974], [3.736, 7.984, 9.009], [3.366, 1.662, 12.662], [10.416, 10.295, 9.683], [4.227, 7.091, 6.603], [0.634, 2.072, 6.782], [2.06, 8.692, 7.084], [8.703, 8.887, 12.878], [2.891, 4.975, 13.167], [4.209, 5.76, 10.806], [7.475, 0.696, 12.478], [0.237, 2.403, 11.339], [8.586, 3.498, 12.693], [10.15, 5.696, 7.214], [8.474, 7.347, 12.486], [1.544, 3.213, 7.52], [5.978, 0.838, 9.361], [6.539, 0.26, 5.597], [0.088, 8.867, 8.916], [5.784, 6.479, 8.579], [7.687, 3.846, 7.728], [4.573, 2.698, 7.84], [5.649, 7.854, 12.495], [4.793, 6.975, 9.807], [0.469, 8.68, 7.334], [9.09, 5.178, 6.089], [1.161, 1.107, 15.275], [5.279, 3.87, 8.754], [5.644, 9.369, 13.032], [10.352, 9.984, 6.558], [2.907, 2.345, 11.24], [8.892, 10.42, 12.398], [9.738, 0.863, 8.689], [10.14, 3.652, 12.17], [5.798, 6.813, 6.972], [8.956, 5.575, 10.195], [4.536, 1.378, 8.795], [9.944, 0.983, 7.088], [3.575, 8.362, 7.42], [6.965, 7.002, 12.927], [6.461, 5.6, 6.143], [2.923, 2.601, 13.894], [6.073, 9.755, 6.813], [2.73, 1.445, 17.454], [9.519, 5.755, 8.707], [6.605, 8.215, 6.661], [3.15, 3.108, 7.179], [6.627, 10.364, 8.229], [1.504, 2.949, 9.107], [10.481, 7.232, 6.817], [5.166, 0.859, 22.972], [10.2, 5.447, 17.409], [1.664, 7.58, 24.362], [1.661, 8.834, 22.778], [0.952, 8.871, 13.862], [6.912, 4.995, 23.261], [7.047, 2.341, 14.833], [1.666, 6.108, 22.974], [6.912, 3.621, 24.732], [8.66, 8.836, 22.779], [10.413, 4.997, 23.262], [5.165, 2.328, 24.363], [5.176, 4.712, 19.206], [1.599, 3.427, 20.612], [3.532, 0.712, 19.179], [10.406, 4.72, 21.089], [8.663, 6.111, 22.971], [1.81, 3.923, 15.791], [3.506, 9.994, 21.076], [1.666, 3.583, 22.782], [9.182, 7.596, 18.814], [7.111, 7.355, 20.672], [10.447, 6.061, 19.501], [1.709, 8.645, 20.677], [5.1, 3.264, 20.631], [3.415, 1.181, 24.789], [3.413, 3.622, 24.74], [1.602, 7.277, 19.128], [8.601, 3.326, 20.709], [10.409, 1.182, 24.789], [3.415, 6.432, 24.789], [10.425, 7.451, 21.04], [6.936, 9.938, 21.01], [9.613, 9.028, 17.375], [6.864, 4.732, 21.087], [6.913, 8.872, 24.737], [8.664, 0.864, 22.963], [5.164, 6.111, 22.97], [5.21, 1.925, 19.05], [10.411, -0.254, 23.262], [3.41, 6.063, 19.381], [6.912, 6.43, 24.788], [10.413, 6.432, 24.788], [5.169, 8.835, 22.777], [5.16, 3.583, 22.78], [3.413, -0.254, 23.262], [3.38, 4.69, 21.088], [8.726, 1.913, 19.258], [1.662, 0.859, 22.978], [5.174, 8.658, 20.634], [5.165, 7.58, 24.361], [0.903, 2.374, 18.901], [3.414, 8.873, 24.73], [8.663, 2.33, 24.358], [6.892, 0.755, 19.255], [8.86, 9.985, 19.222], [8.663, 3.588, 22.776], [6.918, 1.179, 24.786], [8.662, 7.58, 24.363], [10.412, 3.624, 24.733], [6.916, -0.257, 23.261], [3.376, 6.113, 17.395], [2.609, 0.262, 12.784], [1.594, 5.907, 16.737], [8.751, 8.59, 20.68], [7.847, 4.886, 15.159], [1.663, 2.332, 24.366], [1.615, -0.276, 19.367], [3.414, 4.994, 23.266], [10.408, 8.873, 24.734], [10.396, 10.012, 21.156], [3.421, 7.511, 20.864], [7.202, 3.302, 17.448], [10.417, 2.148, 21.101], [5.505, 4.495, 12.95], [1.671, 4.822, 19.105], [4.98, 1.469, 12.75], [5.147, 9.924, 19.06], [1.268, 6.275, 14.844], [8.588, 4.824, 19.267], [9.49, 6.541, 13.441], [7.244, 6.03, 17.583], [1.062, 2.02, 16.795], [8.423, 4.616, 17.052], [10.46, 0.451, 17.508], [6.875, 2.213, 20.862], [10.463, 7.653, 14.714], [10.367, 0.846, 19.617], [5.217, 7.18, 19.179], [9.577, 2.938, 16.567], [3.238, 2.194, 20.552], [6.679, 5.921, 19.408], [7.988, 1.881, 16.458], [7.456, 0.408, 17.309], [8.967, 8.54, 15.621], [1.083, 0.175, 13.7], [0.645, 7.9, 16.683], [7.13, 3.832, 13.821]]}, "run_times": ["melt and quench of 2 cells with the learned potential PET-MAD, 64 runs (170 atoms): 2,083 to 6,668 s each on 4 vCPUs (AMD EPYC, Intel Xeon).", "r²SCAN relaxation, 128 runs (170 atoms): 102 to 1,479 s each on 16 vCPUs (AMD EPYC, Intel Xeon).", "HSE06 single point, 4 runs (170 atoms): 487 to 857 s each on 16 vCPUs (AMD EPYC, Intel Xeon)."]}